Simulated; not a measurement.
{"formula": "CoGa2O4", "space_group": "Imma", "property": "relaxed structure and ground state", "method": {"name": "rVV10", "program": "VASP 6.6.1", "in_general": "The crystal is relaxed with density functional theory in VASP, a plane-wave PAW code, using rVV10, a nonlocal van der Waals functional, with spin. DFT starts from a learned potential's guess (PET-MAD or PET-OMat) where that lies near the starting structure, and from the starting structure too where the guess goes far. A few collinear magnetic orders are tried wherever a moment survives, and the relaxation keeps the starting symmetry unless such an order lowers it. All this is at 0 K, for perfectly ordered crystals, without zero-point energy, spin–orbit coupling or a Hubbard U. VASP gives the energies, forces and stresses, and our own optimiser moves the atoms and the cell, with the stress corrected for the finite cutoff.", "caveats": ["This functional's exchange is a GGA's, which makes a magnetic insulator's gap far too narrow, or closes it. In our test rev-vdW-DF2 gave NiCl₂ 1.0 eV, where HSE06 gave 4.2.", "The ground state's runs didn't search the filling of the open d or f shell, so a state of lower energy, perhaps with a gap, may have been missed.", "The real crystal is a cubic spinel with somewhat over half its Co on octahedral sites, mixed with Ga, and the rest on tetrahedral ones. This is an ordered model with all of it on octahedral sites, in Imma, whose a and b axes lie at 45° to the cube's."]}, "notes": ["This functional's exchange is a GGA's, which makes a magnetic insulator's gap far too narrow, or closes it. In our test rev-vdW-DF2 gave NiCl₂ 1.0 eV, where HSE06 gave 4.2."], "values": {"volume_Å3_per_atom": 10.77, "density_g_per_cm3": 5.78, "formation_energy_eV_per_atom": -1.639, "band_gap_eV": 0.0, "magnetic_order": "antiferromagnetic", "net_spin_moment_μB_per_formula_unit": 0.0, "largest_atomic_spin_moment_μB": 2.42}, "structure": {"cell": {"a": 5.868, "b": 6.032, "c": 8.516}, "sites": [["Co", "4c", 0.25, 0.25, 0.25], ["Ga", "4a", 0, 0, 0], ["Ga", "4e", 0, 0.25, 0.6342], ["O", "8h", 0, 0.0076, 0.2359], ["O", "8i", 0.2353, 0.25, 0.9997]], "relaxed_in": "rVV10", "starting_structure": "a calculated one from the Alexandria database", "before_relaxation": {"space_group": "Imma", "cell": {"a": 5.86, "b": 6.003, "c": 8.452}, "sites": [["Co", "4c", 0.25, 0.25, 0.25], ["Ga", "4a", 0, 0, 0], ["Ga", "4e", 0, 0.25, 0.6348], ["O", "8h", 0, 0.0065, 0.2361], ["O", "8i", 0.2352, 0.25, 0.9984]]}}, "notes_on_the_results": {"notes": ["Relaxed CoGa₂O₄: space group Imma, 14 atoms in the primitive cell, 10.77 Å³ per atom, 5.78 g/cm³", "Neighbours: Co has 6 O (4 at 2.07 and 2 at 2.13 Å) [CoO₆ octahedron, angles 85 to 95°]. Ga1 has 6 O (2 at 2.01 and 4 at 2.04 Å) [GaO₆ octahedron, angles 85 to 95°]. Ga2 has 4 O (2 at 1.91 and 2 at 1.93 Å) [GaO₄ tetrahedron]. O1 has 2 Ga at 1.91 and 2.01 Å and 2 Co at 2.07 Å. O2 has 3 Ga (1 at 1.93 and 2 at 2.04 Å) and 1 Co at 2.13 Å. The shortest Co–Co distance is 2.93 Å, Co–Ga 2.99 Å and Ga–Ga 3.02 Å.", "Formation energy: −1.639 eV per atom, from ferromagnetic hcp Co (space group P6_3/mmc), α-Ga (space group Cmce) and O₂ molecules.", "Magnetism: antiferromagnetic, with no net moment. Spins are opposed in all of the Co–Co pairs at 2.93 Å. The moments within atomic spheres, whose radii are about 0.4 of each atom's shortest bond and so grow with it, are Co ±2.42, O2 ±0.04 μB.", "This is the lowest state found from nine collinear starts. On the structure relaxed from parallel spins, rougher runs with fewer k-points give the states these energies in meV per Co, by the share of Co–Co pairs that are opposed: all at 2.93 Å and none at 5.22 Å, −32; this order (all at 2.93 Å and half at 5.22 Å), −32; all at 2.93 Å and all at 5.22 Å, −16.9; none at 2.93 Å and half at 5.22 Å, −0.1; parallel, 0. With each relaxed and with the full k-points, this state lies 29 meV per Co below parallel spins. The list leaves out further states, from +3.7 up.", "Band gap (rVV10): none, as the valence and conduction bands overlap, by at least 0.10 eV. The density of states at the Fermi level, averaged over about 0.1 eV, is 0.03 per eV per atom."]}, "run_times": {"this_calculation": ["The learned potential PET-OMat, first guess at the structure, which DFT may not use (14 atoms): 7 s on 4 vCPUs (AMD EPYC).", "VASP, rVV10 single point, 7 runs (14 atoms): from 52 s (3×3×3 k-mesh, spin-polarised, light settings) to 37 min (300 k-points, spin-polarised) on 16 vCPUs, summing to 83 min.", "VASP, rVV10 single point, 7 runs (28 atoms, spin-polarised): from 2.5 min (54 k-points, light settings) to 17 min (192 k-points) on 32 vCPUs, summing to 47 min.", "The learned potential PET-OMat, finite-difference Hessian to precondition DFT's relaxation, 4 runs: from 8 s (14 atoms) to 15 s (28 atoms) on 4 vCPUs (AMD EPYC), summing to 47 s.", "VASP, rVV10 relaxation, 3 runs (14 atoms): from 7.9 min (5×5×5 k-mesh, 6 steps) to 49 min (300 k-points, spin-polarised, 3 steps) on 16 vCPUs (AMD EPYC), summing to 90 min.", "VASP, rVV10 relaxation (28 atoms, 64 k-points, spin-polarised, 3 steps): 16 min on 32 vCPUs (Intel Xeon).", "VASP, rVV10 single point with band energies (28 atoms, 192 k-points, bands at 170 k-points, spin-polarised): 58 min on 32 vCPUs (AMD EPYC).", "Together these used 111 vCPU-hours."]}}